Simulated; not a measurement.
{"molecule": "Y(OH)(OiPr)2", "what": "How hydroxodiisopropoxoyttrium ionises, takes up an electron and breaks into ions, in the gas", "formula": "C6H15O3Y", "ligands": {"OH": "hydroxo", "OiPr": "isopropoxo"}, "about": "Each species is calculated as one molecule in vacuum, in its lowest form found. Molecules are chosen to fill series, and some have never been made.", "series": ["The ions of M(OH)(OiPr)2, in the gas", "The ions of Y(OiPr)2X, in the gas", "The ions of Y(OH)X2, in the gas", "Ions by the loss of OH from M(OH)(OiPr)2, in the gas", "Ions by the loss of X from Y(OiPr)2X, in the gas", "Ions by the loss of OH from Y(OH)X2, in the gas", "Ions by the loss of OiPr from M(OH)(OiPr)2, in the gas", "Ions by the loss of OiPr from Y(OiPr)2X, in the gas", "Ions by the loss of X from Y(OH)X2, in the gas"], "method": {"program": "PySCF 2.15.1, with density fitting. Our own code converges most of its orbitals, by direct minimisation, moves the atoms, and does some of its sums in a faster order.", "structures": "Relaxed in ωB97X-D3(BJ) and def2-TZVP (def2-SVP on C and H past 12 atoms), with core potentials beyond Kr, and with diffuse s and p functions for an anion. Differences of its forces gave the harmonic vibrations. Hirshfeld's charges and spins rest on spherical, spin-restricted Hartree–Fock atoms in their ground configurations, with fractional fillings.", "search": "A neutral's shapes, conformers and spins were searched with the learned potential OrbMol-v2, and then with DFT. Each ion was relaxed in its likely spins, first in def2-SVP, from the neutral's structure, from forms that the potential proposed and, with up to 8 atoms, from stretched and bent ones. It's the lowest form that any start reached, even if its bonds changed. Other isomers weren't searched for, and may lie lower.", "energies": "Differences of single points on those structures, with all electrons and scalar relativity (X2C), in x2c-TZVPPall with diffuse s, p and d functions (on H, x2c-TZVPall with a diffuse s). Each electronic state is the lowest found in ωB97X-D3(BJ), and the other methods start from it. Open shells are unrestricted, and so is a singlet where that was found to lower it. The main method is ωB97M-V, whose VV10 term is added after convergence, and B2GP-PLYP is a double hybrid. Each species has the spin that is lowest in ωB97M-V, unless all three other functionals put another lower. PBE0, and r²SCAN more so, tend to spread a hole or an extra electron too widely, which makes such ions too stable. An anion counts only if it holds its electron, in ωB97M-V and at its own structure, since the energy of one that doesn't depends on the basis.", "shared_terms": "Every method's value includes the same spin–orbit shift, from two-component X2C with Boettger's screening, in a split-valence basis, with 30% exact and 70% non-collinear Slater exchange, whose spin part is scaled where a transition metal's spin would otherwise change. In tests that scaling itself lowered a state by up to 0.14 eV (2% of an ionisation energy), and which states had it isn't recorded. The shift can also miss much of a degenerate level's lowering, which matters most in small radicals of heavy metals. Adiabatic values and thresholds are for 0 K, with the same unscaled zero-point energies. Vertical ones have none. An affinity is positive where the anion lies below the neutral.", "neutrals_whose_search_was_refined_in_PBE0-D3(BJ)_in_dft": ["Y(OH)(OiPr)2", "Y(OiPr)2", "OH", "OiPr"]}, "checks_against_measurements": ["On 24 measured vertical ionisation energies of transition metals' compounds (d⁰ and d¹⁰ halides and oxides, metallocenes and two carbonyls), ωB97M-V is off by a mean of 0.22 eV (2.3%), which passes the limit of 5% that was set beforehand, as do its trends. It had no case like this one, so this counts as unchecked.", "On 23 measured adiabatic ionisation energies of transition metals' compounds (small oxides, carbonyls, Cp compounds and three monofluorides), ωB97M-V is off by a mean of 0.22 eV (2.9%), which passes the limit of 5% that was set beforehand, as do its trends. It had no case like this one, so this counts as unchecked.", "On 36 measured adiabatic electron affinities of transition metals' compounds (mostly oxides and carbonyls, with only two halides), ωB97M-V is off by a mean of 0.20 eV (9.8%), which passes the limit of 12% that was set beforehand, as do its trends. It had no case like this one, so this counts as unchecked.", "On 14 measured vertical detachment energies (two thirds of them of metal halides' closed-shell anions), ωB97M-V is off by a mean of 0.13 eV (2.7%), but that is too few to judge. It gave no value for 1 more. Its mean signed error is -2.0%, and its largest is 0.22 eV. Its differences between related molecules are 17% off, and 5 of the 5 that are clearly not zero have the right sign. The other methods' mean errors are PBE0-D3(BJ) 11.1% on 14, r²SCAN-D4 15.0% on 14, B2GP-PLYP-D3(BJ) 5.4% on 14, CCSD(T) 1.2% on 14.", "On 16 measured thresholds of dissociative ionisation (of halomethanes, three hydrides and three carbonyls), ωB97M-V is off by a mean of 0.25 eV (2.1%), which passes the limit of 3% that was set beforehand, as do its trends. It had no case like this one, so this counts as unchecked.", "Vertical affinities and the other thresholds have no check of their own."], "check_of_the_search": "120 of these molecules, of up to 25 atoms, were drawn at random and calculated again from other starts, with twice the search. Of 63 main-group ones, 59 kept their ionisation energies and adiabatic affinity within 0.05 eV (about 0.5% of an ionisation energy), and in 1 a value changed by over 0.2 eV or only one search found the ion. Of 57 with a transition metal, 54 kept their ionisation energies and adiabatic affinity within 0.05 eV (about 0.5% of an ionisation energy), and in none a value changed by over 0.2 eV or only one search found the ion.", "check_in_a_second_code": "Psi4 1.11 repeated ωB97M-V's single points for 56 small molecules drawn at random, from its own first guess and with no search for the electronic state. Of 99 adiabatic ionisation energies and affinities, 88 agree within 0.02 eV (about 0.2% of an ionisation energy, or 1% of an affinity), and 9 differ by over 0.1 eV. In 8 of those Psi4's total energies are the higher, as they would be if it stopped in a higher state. The median difference is 0.3 meV. ", "ionisation": {"vertical_ionisation_energy": {"eV": {"ωB97M-V": 9.28, "PBE0-D3(BJ)": 8.71, "r²SCAN-D4": 8.3, "B2GP-PLYP-D3(BJ)": 9.4}, "agreement": "They agree on its sign, and span 1.10 eV (12% of ωB97M-V's).", "of_which_eV": {"spin–orbit": 0.0}}, "adiabatic_ionisation_energy": {"eV": {"ωB97M-V": 8.53, "PBE0-D3(BJ)": 8.34, "r²SCAN-D4": 8.18, "B2GP-PLYP-D3(BJ)": 8.62}, "agreement": "They agree on its sign, and span 0.44 eV (5% of ωB97M-V's).", "of_which_eV": {"zero-point": -0.02, "spin–orbit": 0.0}}, "the_ion's_relaxation_from_the_neutral's_structure_in_ωB97M-V_eV": -0.74, "the_orbital_that_is_emptied_in_ωB97M-V": {"percent_on": {"O 2p": 70, "C 2p": 14, "H 1s": 10}, "rms_radius_Å": 1.8, "without_that_electron_it_is_a": "doublet"}}, "attachment": {"vertical_electron_affinity": {"eV": {"ωB97M-V": 0.09, "PBE0-D3(BJ)": 0.31, "r²SCAN-D4": 0.36, "B2GP-PLYP-D3(BJ)": 0.21}, "agreement": "They agree on its sign, and span 0.27 eV (300% of ωB97M-V's).", "of_which_eV": {"spin–orbit": 0.0}}, "adiabatic_electron_affinity": {"eV": {"ωB97M-V": 0.33, "PBE0-D3(BJ)": 0.51, "r²SCAN-D4": 0.56, "B2GP-PLYP-D3(BJ)": 0.44}, "agreement": "They agree on its sign, and span 0.23 eV (70% of ωB97M-V's).", "of_which_eV": {"zero-point": 0.06, "spin–orbit": 0.0}}, "anion's_vertical_detachment_energy": {"eV": {"ωB97M-V": 0.55, "PBE0-D3(BJ)": 0.71, "r²SCAN-D4": 0.71, "B2GP-PLYP-D3(BJ)": 0.65}, "agreement": "They agree on its sign, and span 0.16 eV (29% of ωB97M-V's).", "of_which_eV": {"spin–orbit": 0.0}}, "the_ion's_relaxation_from_the_neutral's_structure_in_ωB97M-V_eV": -0.19, "the_extra_electron's_orbital_in_the_relaxed_anion_in_ωB97M-V": {"percent_on": {"Y 5s": 45, "Y 4d": 17, "beyond the free atoms' filled and partly filled shells": 35}, "rms_radius_Å": 2.9, "without_that_electron_it_is_a": "singlet"}}, "breaking": {"a_threshold_is": "The least energy that an electron has to bring, for two parts at rest in their lowest forms. An ion can appear later than that, since no barrier or rate of breaking is calculated, and attachment happens only at the molecule's resonances, which aren't calculated either. A negative threshold means that the step gives out energy. To break a bond into neutrals or an ion pair, an electron usually has to excite the molecule first, which can take several eV more than the energy given. Only the breaks that are listed were calculated, and another, such as one within a ligand or the loss of H2 or HX, may need less.", "breaks": [{"parts": [{"species": "Y(OiPr)2", "name": "diisopropoxoyttrium", "spins": {"Y(OiPr)2": "doublet", "Y(OiPr)2⁺": "singlet", "Y(OiPr)2⁻": "singlet"}, "in_ωB97M-V_eV": {"adiabatic ionisation energy": 5.28, "adiabatic electron affinity": 0.82}}, {"species": "OH", "name": "hydroxyl radical", "spins": {"OH": "doublet", "OH⁺": "triplet", "OH⁻": "singlet"}, "in_ωB97M-V_eV": {"adiabatic ionisation energy": 12.98, "adiabatic electron affinity": 1.7}}], "thresholds": [{"bond dissociation energy at 0 K": "Y(OH)(OiPr)2 → Y(OiPr)2 + OH", "eV": {"ωB97M-V": 5.32, "PBE0-D3(BJ)": 5.04, "r²SCAN-D4": 5.08, "B2GP-PLYP-D3(BJ)": 5.21}, "agreement": "They agree on its sign, and span 0.28 eV (5% of ωB97M-V's).", "of_which_eV": {"zero-point": -0.1, "spin–orbit": 0.0}}, {"dissociative ionisation": "e⁻ + Y(OH)(OiPr)2 → Y(OiPr)2⁺ + OH + 2 e⁻", "eV": {"ωB97M-V": 10.6, "PBE0-D3(BJ)": 10.37, "r²SCAN-D4": 10.37, "B2GP-PLYP-D3(BJ)": 10.55}, "agreement": "They agree on its sign, and span 0.23 eV (2% of ωB97M-V's).", "of_which_eV": {"zero-point": -0.07, "spin–orbit": 0.0}, "dissociation_energy_of_Y(OH)(OiPr)2⁺_into_these_in_ωB97M-V_eV": 2.08}, {"dissociative ionisation": "e⁻ + Y(OH)(OiPr)2 → Y(OiPr)2 + OH⁺ + 2 e⁻", "eV": {"ωB97M-V": 18.3, "PBE0-D3(BJ)": 17.99, "r²SCAN-D4": 18.08, "B2GP-PLYP-D3(BJ)": 18.14}, "agreement": "They agree on its sign, and span 0.31 eV (2% of ωB97M-V's).", "of_which_eV": {"zero-point": -0.14, "spin–orbit": 0.0}, "dissociation_energy_of_Y(OH)(OiPr)2⁺_into_these_in_ωB97M-V_eV": 9.77}, {"dissociative attachment": "e⁻ + Y(OH)(OiPr)2 → Y(OiPr)2⁻ + OH", "eV": {"ωB97M-V": 4.5, "PBE0-D3(BJ)": 4.33, "r²SCAN-D4": 4.44, "B2GP-PLYP-D3(BJ)": 4.45}, "agreement": "They agree on its sign, and span 0.17 eV (4% of ωB97M-V's).", "of_which_eV": {"zero-point": -0.14, "spin–orbit": 0.0}, "dissociation_energy_of_Y(OH)(OiPr)2⁻_into_these_in_ωB97M-V_eV": 4.83}, {"dissociative attachment": "e⁻ + Y(OH)(OiPr)2 → Y(OiPr)2 + OH⁻", "eV": {"ωB97M-V": 3.62, "PBE0-D3(BJ)": 3.46, "r²SCAN-D4": 3.47, "B2GP-PLYP-D3(BJ)": 3.48}, "agreement": "They agree on its sign, and span 0.16 eV (4% of ωB97M-V's).", "of_which_eV": {"zero-point": -0.09, "spin–orbit": 0.0}, "dissociation_energy_of_Y(OH)(OiPr)2⁻_into_these_in_ωB97M-V_eV": 3.95}, {"ion pair": "e⁻ + Y(OH)(OiPr)2 → Y(OiPr)2⁺ + OH⁻ + e⁻", "eV": {"ωB97M-V": 8.9, "PBE0-D3(BJ)": 8.79, "r²SCAN-D4": 8.76, "B2GP-PLYP-D3(BJ)": 8.81}, "agreement": "They agree on its sign, and span 0.14 eV (2% of ωB97M-V's).", "of_which_eV": {"zero-point": -0.06, "spin–orbit": 0.0}}]}, {"parts": [{"species": "Y(OH)(OiPr)", "name": "hydroxo(isopropoxo)yttrium", "spins": {"Y(OH)(OiPr)": "doublet", "Y(OH)(OiPr)⁺": "singlet", "Y(OH)(OiPr)⁻": "singlet"}, "in_ωB97M-V_eV": {"adiabatic ionisation energy": 5.42, "adiabatic electron affinity": 0.79}}, {"species": "OiPr", "name": "isopropoxyl radical", "spins": {"OiPr": "doublet", "OiPr⁺": "singlet", "OiPr⁻": "singlet"}, "in_ωB97M-V_eV": {"adiabatic ionisation energy, to OiPr⁺ (rearranged)": 5.56, "adiabatic electron affinity": 1.72}, "notes": ["OiPr⁺ has 1 stretched or broken C–H bond (1.89 Å) and 1 new O–H contact at a bonding distance (0.98 Å).", "In the search's def2-SVP, the lowest form with the neutral's bonds is a triplet 4.2 eV higher, which may not be a minimum."]}], "thresholds": [{"bond dissociation energy at 0 K": "Y(OH)(OiPr)2 → Y(OH)(OiPr) + OiPr", "eV": {"ωB97M-V": 4.86, "PBE0-D3(BJ)": 4.59, "r²SCAN-D4": 4.6, "B2GP-PLYP-D3(BJ)": 4.85}, "agreement": "They agree on its sign, and span 0.27 eV (6% of ωB97M-V's).", "of_which_eV": {"zero-point": -0.07, "spin–orbit": 0.0}}, {"dissociative ionisation": "e⁻ + Y(OH)(OiPr)2 → Y(OH)(OiPr)⁺ + OiPr + 2 e⁻", "eV": {"ωB97M-V": 10.28, "PBE0-D3(BJ)": 10.07, "r²SCAN-D4": 10.02, "B2GP-PLYP-D3(BJ)": 10.34}, "agreement": "They agree on its sign, and span 0.32 eV (3% of ωB97M-V's).", "of_which_eV": {"zero-point": -0.04, "spin–orbit": 0.0}, "dissociation_energy_of_Y(OH)(OiPr)2⁺_into_these_in_ωB97M-V_eV": 1.75}, {"dissociative ionisation": "e⁻ + Y(OH)(OiPr)2 → Y(OH)(OiPr) + OiPr⁺ (rearranged) + 2 e⁻", "eV": {"ωB97M-V": 10.42, "PBE0-D3(BJ)": 10.24, "r²SCAN-D4": 10.28, "B2GP-PLYP-D3(BJ)": 10.44}, "agreement": "They agree on its sign, and span 0.20 eV (2% of ωB97M-V's).", "of_which_eV": {"zero-point": -0.02, "spin–orbit": 0.0}, "dissociation_energy_of_Y(OH)(OiPr)2⁺_into_these_in_ωB97M-V_eV": 1.9}, {"dissociative attachment": "e⁻ + Y(OH)(OiPr)2 → Y(OH)(OiPr)⁻ + OiPr", "eV": {"ωB97M-V": 4.08, "PBE0-D3(BJ)": 3.91, "r²SCAN-D4": 3.99, "B2GP-PLYP-D3(BJ)": 4.1}, "agreement": "They agree on its sign, and span 0.19 eV (5% of ωB97M-V's).", "of_which_eV": {"zero-point": -0.12, "spin–orbit": 0.0}, "dissociation_energy_of_Y(OH)(OiPr)2⁻_into_these_in_ωB97M-V_eV": 4.41}, {"dissociative attachment": "e⁻ + Y(OH)(OiPr)2 → Y(OH)(OiPr) + OiPr⁻", "eV": {"ωB97M-V": 3.14, "PBE0-D3(BJ)": 2.96, "r²SCAN-D4": 2.92, "B2GP-PLYP-D3(BJ)": 3.07}, "agreement": "They agree on its sign, and span 0.22 eV (7% of ωB97M-V's).", "of_which_eV": {"zero-point": -0.13, "spin–orbit": 0.0}, "dissociation_energy_of_Y(OH)(OiPr)2⁻_into_these_in_ωB97M-V_eV": 3.47}, {"ion pair": "e⁻ + Y(OH)(OiPr)2 → Y(OH)(OiPr)⁺ + OiPr⁻ + e⁻", "eV": {"ωB97M-V": 8.56, "PBE0-D3(BJ)": 8.44, "r²SCAN-D4": 8.35, "B2GP-PLYP-D3(BJ)": 8.57}, "agreement": "They agree on its sign, and span 0.22 eV (3% of ωB97M-V's).", "of_which_eV": {"zero-point": -0.1, "spin–orbit": 0.0}}]}], "notes": ["In ωB97M-V the lowest dissociative ionisation here is e⁻ + Y(OH)(OiPr)2 → Y(OH)(OiPr)⁺ + OiPr + 2 e⁻, at 10.28 eV. It's the lowest in the other methods too.", "In ωB97M-V the lowest dissociative attachment here is e⁻ + Y(OH)(OiPr)2 → Y(OH)(OiPr) + OiPr⁻, at 3.14 eV. It's the lowest in the other methods too."]}, "structures": [{"species": "Y(OH)(OiPr)2", "spin": "singlet", "in_ωB97X-D3(BJ)": {"parts": [{"part": "Y", "count": 1, "Hirshfeld_charge_e": 0.96}, {"part": "OH", "count": 1, "distances_Å": {"Y–O": 2.042}, "Hirshfeld_charge_e": -0.33}, {"part": "OiPr", "count": 2, "distances_Å": {"Y–O": 2.033}, "Hirshfeld_charge_e": -0.31}], "angles_degrees": {"O–Y–O": [119, 121]}, "zero_point_energy_eV": 5.67, "atoms_Å": "Y 0.000 0.000 0.000; O -0.210 -0.737 -1.893; H -0.307 -1.087 -2.776; C 0.822 -2.985 2.851; C -0.312 -1.963 2.797; C -0.304 -1.042 4.017; O -0.224 -1.208 1.620; H 0.747 -3.623 3.747; H 1.796 -2.467 2.877; H 0.797 -3.632 1.961; H -1.273 -2.518 2.789; H 0.644 -0.480 4.059; H -0.413 -1.612 4.954; H -1.130 -0.316 3.955; C -0.528 4.119 0.639; C 0.753 3.286 0.635; C 1.473 3.348 1.982; O 0.459 1.957 0.305; H -1.030 4.054 -0.339; H -1.221 3.741 1.411; H -0.318 5.180 0.852; H 1.429 3.701 -0.140; H 1.748 4.382 2.245; H 0.823 2.946 2.776; H 2.394 2.743 1.952"}}, {"species": "Y(OH)(OiPr)2⁺", "spin": "doublet", "⟨S²⟩_in_ωB97M-V": 0.75, "starts_relaxed": {"by the learned potential": 38, "by DFT": 3}, "in_ωB97X-D3(BJ)": {"parts": [{"part": "Y", "count": 1, "Hirshfeld_charge_e": 1.06, "Hirshfeld_spin": 0.01}, {"part": "OH", "count": 1, "distances_Å": {"Y–O": 1.977}, "Hirshfeld_charge_e": -0.26, "Hirshfeld_spin": 0.01}, {"part": "OiPr", "count": 1, "distances_Å": {"Y–O": 1.964}, "Hirshfeld_charge_e": -0.18, "Hirshfeld_spin": 0.01}, {"part": "OiPr", "count": 1, "distances_Å": {"Y–O": 2.32}, "Hirshfeld_charge_e": 0.37, "Hirshfeld_spin": 0.97}], "angles_degrees": {"O–Y–O": [103, 109, 119]}, "zero_point_energy_eV": 5.652, "atoms_Å": "Y 0.000 0.000 0.000; O 1.925 -0.428 -0.144; H 2.832 -0.725 -0.045; C -0.026 -1.343 3.690; C -1.259 -0.750 3.020; C -1.824 0.443 3.781; O -0.936 -0.356 1.689; H -0.263 -1.694 4.706; H 0.773 -0.587 3.767; H 0.358 -2.201 3.115; H -2.041 -1.527 2.946; H -1.060 1.230 3.890; H -2.144 0.143 4.790; H -2.699 0.861 3.258; C -1.238 3.629 1.328; C 0.105 3.241 0.591; C 1.184 2.766 1.550; O -0.291 2.282 -0.301; H -1.990 3.976 0.609; H -1.608 2.765 1.896; H -0.971 4.445 2.016; H 0.381 4.151 0.020; H 1.473 3.574 2.238; H 0.818 1.923 2.163; H 2.083 2.452 0.998"}}, {"species": "Y(OH)(OiPr)2⁻", "spin": "doublet", "⟨S²⟩_in_ωB97M-V": 0.75, "starts_relaxed": {"by the learned potential": 38, "by DFT": 3}, "in_ωB97X-D3(BJ)": {"parts": [{"part": "Y", "count": 1, "Hirshfeld_charge_e": 0.22, "Hirshfeld_spin": 0.93}, {"part": "OH", "count": 1, "distances_Å": {"Y–O": 2.066}, "Hirshfeld_charge_e": -0.38, "Hirshfeld_spin": 0.01}, {"part": "OiPr", "count": 2, "distances_Å": {"Y–O": 2.071}, "Hirshfeld_charge_e": -0.43, "Hirshfeld_spin": 0.03}], "angles_degrees": {"O–Y–O": [108, 111]}, "zero_point_energy_eV": 5.611, "atoms_Å": "Y 0.000 0.000 0.000; O -1.557 -0.117 -1.353; H -2.286 -0.171 -1.964; C 0.152 -2.660 3.452; C -0.807 -1.583 2.929; C -0.913 -0.414 3.916; O -0.404 -1.137 1.683; H -0.178 -3.061 4.427; H 1.163 -2.235 3.567; H 0.215 -3.489 2.730; H -1.818 -2.047 2.853; H 0.076 0.060 4.039; H -1.274 -0.743 4.906; H -1.605 0.349 3.524; C -1.280 3.684 1.154; C 0.184 3.225 1.145; C 0.783 3.270 2.555; O 0.294 1.956 0.606; H -1.694 3.638 0.134; H -1.877 3.011 1.792; H -1.385 4.716 1.534; H 0.755 3.946 0.516; H 0.750 4.289 2.982; H 0.226 2.590 3.220; H 1.832 2.933 2.528"}}], "run_times": ["ωB97X-D3(BJ) relaxations of a neutral species, with its vibrations, and its single points in four functionals and with spin–orbit coupling, and its ions at that structure, its Hartree–Fock orbitals and its dipole in small fields, in PySCF (25 atoms): 1,188 s on 16 vCPUs (AMD EPYC).", "search over the ions' shapes, conformers and spins, with the learned potential OrbMol-v2, 4 runs (11 to 25 atoms): 68 to 143 s each on 4 vCPUs (AMD EPYC).", "ωB97X-D3(BJ) relaxations of a cation, with its vibrations, and its single points in four functionals and with spin–orbit coupling, in PySCF (25 atoms): 2,105 s on 16 vCPUs (Intel Xeon).", "ωB97X-D3(BJ) relaxations of an anion, with its vibrations, and its single points in four functionals and with spin–orbit coupling, in PySCF (25 atoms): 1,060 s on 16 vCPUs (AMD EPYC).", "ωB97X-D3(BJ) relaxations of a neutral species, with its vibrations, and its single points in four functionals and with spin–orbit coupling, and its ions at that structure, its Hartree–Fock orbitals and its dipole in small fields, in PySCF, 2 runs (14 to 23 atoms): 831 to 2,650 s each on 8 vCPUs (AMD EPYC, Intel Xeon).", "ωB97X-D3(BJ) relaxations of a cation, with its vibrations, and its single points in four functionals and with spin–orbit coupling, in PySCF, 2 runs (14 to 23 atoms): 421 to 1,356 s each on 8 vCPUs (AMD EPYC).", "ωB97X-D3(BJ) relaxations of an anion, with its vibrations, and its single points in four functionals and with spin–orbit coupling, in PySCF, 2 runs (14 to 23 atoms): 730 to 2,110 s each on 8 vCPUs (AMD EPYC).", "ωB97X-D3(BJ) relaxations of a neutral species, with its vibrations, and its single points in four functionals and with spin–orbit coupling, and its ions at that structure, its Hartree–Fock orbitals and its dipole in small fields, in PySCF, 2 runs (2 to 11 atoms): 21 to 657 s each on 4 vCPUs (AMD EPYC).", "ωB97X-D3(BJ) relaxations of a cation, with its vibrations, and its single points in four functionals and with spin–orbit coupling, in PySCF, 2 runs (2 to 11 atoms): 16 to 291 s each on 4 vCPUs (AMD EPYC).", "ωB97X-D3(BJ) relaxations of an anion, with its vibrations, and its single points in four functionals and with spin–orbit coupling, in PySCF, 2 runs (2 to 11 atoms): 16 to 451 s each on 4 vCPUs (AMD EPYC).", "search over shapes, conformers and spins, with the learned potential OrbMol-v2 (14 atoms): 37 s on 4 vCPUs (AMD EPYC)."]}